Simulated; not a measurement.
{"material": "amorphous SiO₂/largely crystalline HfO₂ with an oxide layer of 75% Lu and 25% Sr", "family": "dipole layers between amorphous silica and largely crystalline hafnia", "design": {"dopant": "Lu", "codopant": "Sr", "share": 25}, "added_cations_1e14_per_cm2": {"Lu": 5.44, "Sr": 1.81}, "method": "Learned potentials made this structure. NEP89 quenched the two films, and PET-MAD relaxed them, and then, with every mass set to 25 u, melted the middle of the stack at 5000 K, held it at 3200 K for 4.5 ps, cooled it to 1400 K in 9 ps and then to 100 K, and relaxed it. r²SCAN at 500 eV (PAW, Γ point, dipole correction) then relaxed it for up to 12 steps, towards 0.12 eV/Å. Atoms tagged 0 stayed where the potentials put them, and those tagged 2 moved as one body. The undoped stacks' and crystalline oxides' values were calculated beforehand in the DFT code, with the same PAW files. A threshold shift is the vacuum step of a blank, which is the same stack with a layer of HfO₂, less this stack's.", "check_against_measurements": "This method missed its check: for six elements, differences between mean shifts were 0.32 V off, where 0.25 was allowed and predicting no change gives 0.44. That supports a large change's direction, and not its size. The other quantities are unchecked. No measured shift was compared for Lu. Measured with Sr alone, in other stacks: the most negative of five caps of unknown dose (Kirsch et al., Applied Physics Letters, 2008), whose shifts were 0.25 to 0.6 V in size (Sivasubramani et al., VLSI Symposium 2007).", "limits": "There is no silicon channel, gate metal or fixed charge, and the layer was put at the interface by hand. The potentials have no explicit long-range electrostatics. PET-MAD's energies favour large dipoles more than r²SCAN's do, so it probably exaggerates differences between layers. The slab's free faces can set its gap. The melt's height is fixed by an assumed volume for each oxide, which the added thickness mostly repeats.", "note": "This is one small glass. Its step scatters from glass to glass by 0.6 to 1.2 V, depending on the layer, so only the mean of many is a prediction. A state's shares are as the DFT code divides it among the atoms, and another division would give other shares.", "zero_of_the_shifts": "The blank only adds HfO₂ to HfO₂, which should shift nothing, yet its vacuum step lies 0.26 ± 0.05 V from that of the stack with no layer, for an unknown cause. So the zero of these shifts is unsure by about that much, and those from the blank were mostly more negative than the measured ones.", "threshold_shift_of_all_cells_V": {"mean": -0.418, "standard_error": 0.079, "cells": 126, "mean_from_the_stack_with_no_layer": -0.154}, "r2SCAN": {"vacuum_step_hafnia_less_silica_eV": 0.559, "slab_gap_eV": 3.234, "highest_filled_state_shares": {"O": 0.96, "Si": 0.0, "Hf": 0.04, "Sr": 0.0, "Lu": 0.0}, "lowest_empty_state_shares": {"O": 0.6, "Si": 0.08, "Hf": 0.23, "Sr": 0.05, "Lu": 0.04}, "threshold_shift_V": -2.13, "largest_force_left_eV_per_angstrom": 0.106, "dopants": {"Lu": {"effective_coordination_number": 5.57, "oxygen_bond_angstrom": 2.23, "share_of_its_oxygens_on_Si": 0.43, "share_of_its_oxygens_on_Hf": 0.63}, "Sr": {"effective_coordination_number": 5.5, "oxygen_bond_angstrom": 2.592, "share_of_its_oxygens_on_Si": 0.82, "share_of_its_oxygens_on_Hf": 0.36}}, "Si_O_Si_bridges": 38, "oxygens_on_one_Si": 20, "O_O_bonds": 0}, "structure_from_the_learned_potentials": {"cell_angstrom": [10.5, 10.5, 29.0], "elements": "O Si Si O O Si Si O O Si O O O O O O Si Si O O O O O Si O O O O O Si O O Si Si Si O O O O O Si O Si O O Si O Si O O O O O O Si Si Si O Si O Si O O O O O Si Si Si O O O O O O O Hf O O Hf Hf O Hf O Hf O O Hf O O O Hf O O Hf O Hf O O Hf O O O O Hf O O O Hf Hf O O O Hf O Hf O Hf O O O Hf O Hf O Hf O O O Hf O O Hf O O Hf O Hf O O O Hf O O Sr O O Lu O O O O Lu Sr O O O Lu O O Lu Lu Lu", "tags": "0111011010010010000011001111000001011000110100110100011000110100110110001221211212112121121222211112112222122112222121112112211212111221221121221111111111111111111", "positions_angstrom": [[3.617, 1.126, 7.35], [1.531, 1.205, 10.691], [9.213, 7.704, 12.446], [8.368, 1.236, 10.394], [2.63, 7.328, 5.523], [6.733, 4.61, 10.881], [4.723, 0.98, 14.823], [6.095, 4.151, 5.76], [5.474, 8.628, 13.588], [1.507, 3.139, 6.146], [9.418, 0.23, 5.977], [1.951, 8.088, 10.052], [2.141, 4.634, 5.907], [0.182, 6.115, 5.969], [6.742, 4.429, 12.455], [10.441, 2.784, 5.814], [6.279, 2.517, 5.95], [1.749, 6.162, 6.299], [7.219, 9.412, 6.828], [8.988, 1.961, 7.9], [6.116, 0.187, 15.312], [8.866, 7.138, 10.933], [2.459, 2.173, 5.249], [8.832, 9.543, 6.93], [6.064, 3.243, 10.219], [4.882, 8.062, 11.21], [0.156, 5.006, 10.559], [2.854, 8.538, 12.598], [9.32, 8.074, 6.533], [2.61, 7.685, 8.619], [4.846, 8.746, 6.29], [6.202, 2.205, 7.549], [6.778, 5.261, 6.75], [0.471, 3.835, 15.997], [9.443, 6.507, 6.905], [8.242, 8.892, 12.954], [8.266, 4.658, 10.287], [1.699, 2.822, 7.741], [9.465, 6.393, 8.536], [7.808, 2.2, 5.498], [1.635, 8.668, 11.557], [8.856, 6.526, 13.515], [3.26, 8.761, 6.066], [1.207, 2.255, 11.891], [5.09, 1.649, 5.234], [9.194, 1.832, 6.275], [0.263, 1.411, 9.666], [4.318, 7.837, 12.802], [9.324, 9.931, 8.428], [5.981, 5.959, 10.394], [3.969, 6.852, 8.932], [2.619, 8.9, 7.544], [6.53, 4.688, 8.25], [1.477, 10.257, 11.306], [9.377, 9.892, 17.928], [3.077, 2.262, 8.377], [6.088, 8.315, 7.196], [6.265, 6.781, 6.706], [9.425, 5.889, 10.068], [4.587, 2.313, 15.788], [3.602, 1.123, 5.719], [10.412, 5.292, 15.588], [8.343, 5.433, 6.406], [1.749, 6.509, 7.907], [1.685, 3.297, 14.958], [0.298, 8.106, 12.256], [5.746, 3.326, 8.627], [9.262, 0.902, 9.121], [5.242, 7.277, 9.85], [5.972, 8.356, 8.829], [3.092, 10.142, 5.216], [4.138, 3.494, 8.477], [9.814, 0.651, 18.946], [0.345, 7.967, 21.76], [0.394, 9.718, 23.715], [1.69, 6.318, 20.184], [1.76, 9.717, 22.24], [9.794, 2.789, 15.514], [6.303, 0.857, 17.837], [7.008, 2.71, 22.259], [1.457, 0.919, 19.33], [5.597, 0.965, 21.77], [6.005, 4.291, 16.499], [3.674, 10.424, 15.542], [9.6, 4.461, 23.351], [0.226, 9.09, 17.44], [8.452, 9.714, 23.78], [0.165, 7.025, 16.632], [6.588, 5.636, 17.846], [8.12, 4.46, 21.972], [6.712, 5.585, 15.108], [7.008, 6.211, 22.258], [3.195, 9.715, 23.775], [8.454, 6.214, 23.78], [1.759, 2.716, 22.238], [5.556, 7.963, 16.382], [2.696, 7.723, 19.254], [4.88, 3.697, 18.343], [8.61, 7.467, 16.449], [7.012, 9.712, 22.254], [1.965, 9.606, 20.02], [1.619, 1.01, 17.325], [5.638, 2.71, 23.731], [5.593, 4.46, 21.772], [1.758, 6.217, 22.24], [2.874, 7.967, 21.956], [3.496, 1.458, 18.909], [8.123, 7.962, 21.967], [9.598, 7.963, 23.35], [5.512, 5.142, 19.604], [7.149, 6.213, 20.149], [5.594, 7.956, 21.772], [8.453, 2.71, 23.784], [9.601, 0.964, 23.349], [5.639, 6.208, 23.731], [0.486, 2.078, 13.879], [0.343, 4.465, 21.759], [5.231, 1.055, 19.624], [3.185, 8.843, 17.427], [6.935, 3.026, 14.966], [0.396, 2.716, 23.716], [7.425, 1.489, 16.172], [6.723, 2.502, 20.132], [4.342, 4.464, 23.353], [5.638, 9.712, 23.721], [5.029, 9.639, 17.171], [5.088, 9.642, 19.219], [2.877, 0.964, 21.954], [7.637, 3.042, 17.438], [4.342, 7.963, 23.353], [9.842, 6.268, 18.432], [1.121, 3.808, 17.467], [8.372, 2.227, 19.084], [2.873, 4.469, 21.956], [0.394, 6.214, 23.717], [1.715, 9.902, 16.063], [0.348, 0.97, 21.758], [4.343, 0.963, 23.351], [9.272, 3.695, 19.622], [1.558, 2.745, 20.081], [8.125, 0.963, 21.964], [8.04, 6.982, 18.44], [3.196, 2.715, 23.767], [3.196, 6.217, 23.772], [4.566, 4.016, 13.627], [2.846, 1.603, 9.843], [4.311, 6.606, 19.363], [8.294, 4.492, 14.061], [1.958, 6.63, 17.613], [4.102, 4.879, 16.076], [4.031, 6.455, 13.593], [0.834, 0.297, 14.517], [7.172, 7.661, 14.773], [6.516, 10.362, 12.098], [1.546, 7.955, 15.404], [9.388, 2.932, 12.943], [8.815, 0.173, 16.621], [3.51, 6.94, 15.943], [4.74, 1.348, 13.287], [8.302, 8.98, 18.714], [9.762, 3.108, 10.93], [3.146, 2.934, 17.267], [0.588, 4.662, 19.494]]}, "structure_after_r2SCAN": {"cell_angstrom": [10.5, 10.5, 29.0], "elements": "O Si Si O O Si Si O O Si O O O O O O Si Si O O O O O Si O O O O O Si O O Si Si Si O O O O O Si O Si O O Si O Si O O O O O O Si Si Si O Si O Si O O O O O Si Si Si O O O O O O O Hf O O Hf Hf O Hf O Hf O O Hf O O O Hf O O Hf O Hf O O Hf O O O O Hf O O O Hf Hf O O O Hf O Hf O Hf O O O Hf O Hf O Hf O O O Hf O O Hf O O Hf O Hf O O O Hf O O Sr O O Lu O O O O Lu Sr O O O Lu O O Lu Lu Lu", "tags": "0111011010010010000011001111000001011000110100110100011000110100110110001221211212112121121222211112112222122112222121112112211212111221221121221111111111111111111", "positions_angstrom": [[3.617, 1.126, 7.35], [1.545, 1.26, 10.666], [9.414, 7.867, 12.385], [8.404, 1.281, 10.378], [2.63, 7.328, 5.523], [6.735, 4.657, 10.86], [5.023, 1.423, 14.782], [6.095, 4.151, 5.76], [5.727, 8.97, 13.461], [1.507, 3.139, 6.146], [9.418, 0.23, 5.977], [2.031, 8.175, 10.051], [2.141, 4.634, 5.907], [0.182, 6.115, 5.969], [6.733, 4.548, 12.433], [10.441, 2.784, 5.814], [6.279, 2.517, 5.95], [1.749, 6.162, 6.299], [7.219, 9.412, 6.828], [8.988, 1.961, 7.9], [6.486, 0.673, 15.161], [9.024, 7.299, 10.88], [2.459, 2.173, 5.249], [8.832, 9.543, 6.93], [6.122, 3.254, 10.207], [4.954, 8.065, 11.206], [0.192, 5.064, 10.556], [3.056, 8.853, 12.531], [9.32, 8.074, 6.533], [2.61, 7.685, 8.619], [4.846, 8.746, 6.29], [6.202, 2.205, 7.549], [6.778, 5.261, 6.75], [0.951, 4.44, 15.72], [9.443, 6.507, 6.905], [8.544, 9.127, 12.889], [8.287, 4.765, 10.326], [1.699, 2.822, 7.741], [9.465, 6.393, 8.536], [7.808, 2.2, 5.498], [1.785, 8.786, 11.563], [9.005, 6.704, 13.424], [3.26, 8.761, 6.066], [1.268, 2.418, 11.765], [5.09, 1.649, 5.234], [9.194, 1.832, 6.275], [0.288, 1.428, 9.618], [4.514, 8.146, 12.81], [9.324, 9.931, 8.428], [5.965, 5.958, 10.328], [3.969, 6.852, 8.932], [2.619, 8.9, 7.544], [6.53, 4.688, 8.25], [1.413, 10.34, 11.315], [9.865, 10.405, 17.94], [3.077, 2.262, 8.377], [6.088, 8.315, 7.196], [6.265, 6.781, 6.706], [9.473, 5.97, 10.088], [4.752, 2.701, 15.77], [3.602, 1.123, 5.719], [11.106, 5.955, 15.366], [8.343, 5.433, 6.406], [1.749, 6.509, 7.907], [2.018, 3.78, 14.596], [0.528, 8.1, 12.28], [5.746, 3.326, 8.627], [9.288, 0.904, 9.114], [5.238, 7.297, 9.85], [5.972, 8.356, 8.829], [3.092, 10.142, 5.216], [4.138, 3.494, 8.477], [10.33, 1.086, 19.01], [1.001, 8.51, 21.638], [1.05, 10.261, 23.592], [2.26, 6.808, 20.092], [2.416, 10.26, 22.117], [10.139, 3.51, 15.282], [6.686, 1.377, 17.673], [7.665, 3.253, 22.136], [1.946, 1.434, 19.342], [6.254, 1.508, 21.647], [6.374, 4.721, 16.5], [4.064, 10.776, 15.452], [10.256, 5.004, 23.228], [0.665, 9.586, 17.396], [9.109, 10.257, 23.658], [0.627, 7.554, 16.55], [7.045, 6.097, 17.762], [8.776, 5.003, 21.849], [7.001, 5.958, 15.046], [7.665, 6.754, 22.136], [3.852, 10.258, 23.652], [9.11, 6.757, 23.658], [2.416, 3.259, 22.115], [5.997, 8.444, 16.349], [3.213, 8.256, 19.22], [5.377, 4.125, 18.405], [9.038, 7.944, 16.299], [7.668, 10.255, 22.131], [2.519, 10.127, 19.949], [2.036, 1.519, 17.323], [6.295, 3.253, 23.608], [6.249, 5.002, 21.649], [2.415, 6.76, 22.117], [3.531, 8.51, 21.833], [4.013, 1.792, 18.814], [8.779, 8.505, 21.844], [10.255, 8.506, 23.227], [6.03, 5.67, 19.549], [7.696, 6.732, 20.031], [6.25, 8.498, 21.649], [9.109, 3.253, 23.661], [10.257, 1.506, 23.226], [6.296, 6.751, 23.608], [0.692, 2.472, 13.787], [0.999, 5.008, 21.636], [5.769, 1.576, 19.542], [3.633, 9.338, 17.427], [7.115, 3.401, 14.969], [1.052, 3.259, 23.593], [7.809, 1.922, 16.107], [7.347, 2.977, 20.0], [4.998, 5.007, 23.23], [6.294, 10.255, 23.599], [5.45, 10.121, 17.142], [5.692, 10.153, 19.16], [3.533, 1.507, 21.831], [8.097, 3.526, 17.304], [4.998, 8.506, 23.23], [10.274, 6.75, 18.31], [1.534, 4.3, 17.215], [8.947, 2.724, 18.909], [3.529, 5.012, 21.834], [1.051, 6.757, 23.594], [2.132, 10.424, 16.048], [1.004, 1.513, 21.636], [4.999, 1.506, 23.228], [9.889, 4.127, 19.519], [2.246, 3.344, 19.846], [8.782, 1.505, 21.841], [8.482, 7.479, 18.297], [3.852, 3.258, 23.644], [3.852, 6.76, 23.649], [4.509, 4.386, 13.756], [2.881, 1.575, 9.821], [4.84, 7.137, 19.248], [8.369, 4.712, 13.874], [2.379, 7.124, 17.584], [4.445, 5.295, 16.164], [4.223, 6.856, 13.733], [1.122, 0.786, 14.548], [7.498, 7.995, 14.717], [6.84, 10.834, 12.279], [2.021, 8.511, 15.381], [9.4, 2.956, 12.867], [9.322, 0.807, 16.695], [3.914, 7.396, 15.973], [4.968, 1.796, 13.249], [8.752, 9.471, 18.63], [9.785, 3.152, 10.866], [3.537, 3.409, 17.398], [1.127, 5.222, 19.307]]}, "run_times": ["melt and quench of 2 cells with the learned potential PET-MAD, 64 runs (163 atoms): 2,035 to 5,457 s each on 4 vCPUs (AMD EPYC, Intel Xeon).", "r²SCAN relaxation, 127 runs (163 atoms): 138 to 1,285 s each on 16 vCPUs (AMD EPYC, Intel Xeon).", "HSE06 single point, 4 runs (163 atoms): 678 to 1,212 s each on 16 vCPUs (Intel Xeon)."]}